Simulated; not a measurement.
{"what": "Modifying a surface, as before an etch: O replaced by S, on bare bixbyite Y₂O₃(111)", "coverage": "3 exchanges in the cell, which is 1.5 per nm², or 3 for each (1×1) cell of the unreconstructed face", "series": "The coverage changes, through 1, 3, 6, 9, 12 and 18 in the cell.", "method": "Plane-wave PAW DFT in our DFT code, with a smooth cutoff centred on 570 eV, a Γ-centred 2×2 mesh, a dipole correction, and Gaussian smearing of 0.02 eV, extrapolated to zero. Slabs and gases were relaxed in r²SCAN+rVV10. RPBE, rev-vdW-DF2 and HSE06 are single points on the r²SCAN+rVV10 structures and lattice, and of those only rev-vdW-DF2 has dispersion. The cell keeps the untreated lattice, so a modified layer can be strained. Energies have no zero-point, thermal or spin–orbit terms, and none is a barrier. Each slab's energy had a search for lower electronic states, spin-polarised ones included (a lighter one in HSE06). Each gas is the lowest of a few shapes, in each functional's own lowest spin, which needn't be the measured ground state.", "starting_surface": "Y₄₈O₇₂, over 194.0 Å². The slab was cut from the bulk crystal, with 3 trilayers, of which the lowest is held. Its back is bare and relaxed.", "search": "Basin hopping with short anneals, on the learned potentials PET-MAD-XS and PET-MAD-S (1.6), which have no spin, tried 6,768 structures, with the added atoms on the surface, in its bonds and beneath it. The surface's own atoms could move, but none was added or lost beyond the exchange, which fixes only the net composition. A structure didn't count if a molecule had come off, if two like added atoms had bonded, if one lay among the held atoms, or if it stood over 6 Å above the starting top. DFT calculated 16 of them and relaxed 15, with PET-MAD-S choosing the optimiser's steps. The lowest in this cell needn't be the real surface's form, nor one that it can reach.", "known_errors": "This surface's values haven't been checked against measurements. On elemental metals, r²SCAN+rVV10 overbound 14 measured adatoms by a mean 12% of their bonds (0.41 eV), and RPBE erred by 5%. Against nine measured enthalpies of reactions among main-group gases, the bare electronic energies were off by a mean 2% (0.16 eV) in r²SCAN+rVV10, 8% in RPBE, 5% in rev-vdW-DF2 and 2% in HSE06. Against four of tungsten's fluorides, which also lack spin–orbit coupling, r²SCAN+rVV10 overbound by a mean 7% (0.9 eV). Removal energies haven't been checked against measurements, and aren't etch rates. They can jump by several eV between coverages, with how well the hole heals. Of about 1,600 whose remaining atoms another calculation also reached, a fifth were over 10% lower with the rest in its lowest known form. RPBE's removal energies can be far below the others'. In one test each on Si, TiN and HfO₂, relaxing the slabs in RPBE at its own volume raised them by 1, 5 and 19% (up to 0.65 eV), which closed under a fifth of that difference. A second search, twice as hard and from another seed, ended over 0.05 eV a cell above or below the first in 3 of 78 plain overlayers, and in 33 of 76 rebuilt layers. Those 33 differed by a median 3% of the mean reaction energy (0.04 eV), and four by over 10%. On the same structures and one k-point, VASP differed from our DFT code by a mean 0.7% in both 173 reaction energies (0.01 eV) and 100 removal energies (0.03 eV).", "lowest_structure_in_r²SCAN+rVV10": "The added atoms lie on the surface, and break none of its back bonds.", "reaction_energies_eV (negative is downhill)": [{"reaction": "O(surface) + H₂S(g) → S(surface) + H₂O(g)", "mean_from_the_starting_surface": {"r²SCAN+rVV10": -0.25, "RPBE": -0.08, "rev-vdW-DF2": -0.12, "HSE06": -0.33}, "methods_on_its_sign": "they agree", "mean_from_1_to_3_in_the_cell": {"r²SCAN+rVV10": -0.2, "RPBE": -0.04, "rev-vdW-DF2": -0.07, "HSE06": -0.29}}, {"reaction": "O(surface) + 1/2 S₂(g) → S(surface) + 1/2 O₂(g)", "mean_from_the_starting_surface": {"r²SCAN+rVV10": 1.42, "RPBE": 1.52, "rev-vdW-DF2": 1.54, "HSE06": 1.35}, "methods_on_its_sign": "they agree"}], "the_modified_layer": {"about": "All in r²SCAN+rVV10, as means over each group. For the surface's own atoms, two numbers are the values before and after the modification. Bonds are judged by distance. A back bond joins two of the starting surface's atoms, other than H and terminal groups, and counts as broken once it's 25% longer or another atom has gone into it. ICOHP (more negative for a stronger covalent bond, and not a bond energy) and the bond order ICOBI come from our DFT code's own, still provisional projection, and compare only between bonds of the same elements. Bader's charges are left out where their basins are in doubt. Löwdin's depend on the projection, and show only trends.", "added_atoms": [{"atoms": "3 S, bonded to 3 Y", "height_over_those_Å": 1.56, "Bader_charge_e": -1.38, "Löwdin_charge_e": -0.61, "S–Y": {"length_Å": 2.678, "range_Å": [2.61, 2.72], "ICOHP_eV": -3.61, "ICOBI": 0.65}}], "lowest_and_highest_added_atom_over_the_starting_top_Å": [0.46, 0.79], "mean_distance_to_the_nearest_like_added_atom_Å": {"S": 4.73}, "the_surface's_atoms": [{"atoms": "7 Y, bonded to 1 S of the added atoms", "rise_Å": 0.0, "Bader_charge_e": [2.19, 2.15], "change_of_Löwdin_charge_e": -0.1, "back_bonds_an_atom": {"before": 5.3, "kept": 4.3, "lost_in_the_exchange": 1.0}, "kept_back_bonds": {"to": "O", "length_Å": [2.272, 2.253], "ICOHP_eV": [-3.72, -3.85], "ICOBI": [0.506, 0.519]}}, {"atoms": "1 Y, bonded to 2 S of the added atoms", "rise_Å": 0.05, "Bader_charge_e": [2.21, 2.13], "change_of_Löwdin_charge_e": -0.16, "back_bonds_an_atom": {"before": 6.0, "kept": 4.0, "lost_in_the_exchange": 2.0}, "kept_back_bonds": {"to": "O", "length_Å": [2.344, 2.308], "ICOHP_eV": [-3.1, -3.36], "ICOBI": [0.402, 0.446]}}], "broken_back_bonds_in_the_cell": 0}, "levels_eV": {"about": "The edges are the highest filled and lowest empty levels on the mesh, from the vacuum over the top face. The whole slab's are often states of its untreated back, so the upper half's take only levels with a third or more of their weight above about the starting slab's middle, and can jump by 1 eV or more as a level crosses that share. They are a thin slab's, which may be surface states, and aren't the bulk's ionisation energy or electron affinity.", "edges": {"r²SCAN+rVV10": {"before": {"whole_slab": [-5.7, -2.19], "upper_half": [-5.7, -2.19]}, "after": {"whole_slab": [-5.67, -3.13], "upper_half": [-5.67, -2.83]}}, "HSE06": {"before": {"whole_slab": [-6.37, -1.99], "upper_half": [-6.37, -1.99]}, "after": {"whole_slab": [-6.09, -2.94], "upper_half": [-6.09, -2.62]}}}, "rise_of_the_vacuum_level_over_the_held_atoms'_potential": {"r²SCAN+rVV10": 0.99, "RPBE": 0.96, "rev-vdW-DF2": 0.91, "HSE06": 1.01}}, "other_structures": {"others_that_r²SCAN+rVV10_relaxed_to_within_0.01_to_0.2_eV_a_cell": 7, "some_with_other_sites_or_bonds (which needn't be the next lowest)": [{"r²SCAN+rVV10_energy_above_this_one_eV_a_cell": 0.79, "added_atoms": "2 S bonded to 3 Y; 1 S bonded to 4 Y, with at least one of those over 0.6 Å above it. Broken bonds of the surface's own: 0."}]}, "structure": {"about": "Relaxed in r²SCAN+rVV10, in Cartesian Å, and without its 62 deepest atoms.", "cell": [[14.966, 0.0, 0.0], [-7.483, 12.961, 0.0], [0.0, 0.0, 28.0]], "added": ["S 0.08 2.26 10.82", "S 5.54 11.86 10.81", "S 5.73 5.53 10.50"], "others": ["O -5.66 11.87 10.01", "O 3.84 1.88 9.66", "O 7.29 8.70 9.65", "O 11.33 2.40 9.61", "O -1.98 12.10 9.56", "O 7.30 2.16 9.56", "O -2.04 5.20 9.54", "O 9.45 5.22 9.53", "O 3.99 8.59 9.49", "Y -7.42 12.94 9.33", "Y 5.41 3.21 9.24", "Y 7.80 6.66 9.23", "Y 9.32 3.03 9.21", "Y 11.50 0.25 9.13", "Y 9.02 9.93 9.12", "Y 1.96 2.91 9.12", "Y 3.70 6.54 9.02", "Y -1.68 3.15 9.00", "Y 7.39 0.04 8.99", "Y -3.97 12.78 8.98", "Y 5.60 9.91 8.98", "Y 11.23 6.37 8.98", "Y -0.32 6.29 8.79", "Y 2.19 9.58 8.78", "Y -1.86 10.07 8.77", "O 1.63 7.34 8.68", "O -1.96 7.86 8.65", "O 0.31 10.74 8.64", "O 3.47 4.38 8.38", "O 9.61 7.84 8.37", "O 9.45 0.74 8.37", "O 0.36 4.23 8.21", "O -3.96 10.51 8.21", "O 3.66 11.17 8.21", "O 13.26 0.93 8.04", "O 1.63 1.07 8.00", "O 7.49 11.02 7.99", "O 7.39 6.34 7.09", "O 5.77 3.24 7.05", "O 9.27 3.36 7.04", "O 3.95 6.74 6.84", "O 7.13 0.06 6.81", "O 11.34 6.16 6.80", "O -2.01 3.50 6.68", "O -3.46 12.95 6.68", "O 5.45 9.46 6.66", "O 1.98 9.45 6.60", "O -0.29 6.52 6.60", "O -1.68 9.95 6.59", "Y 3.96 4.48 6.22", "Y 9.10 1.18 6.21", "Y 9.39 7.30 6.21", "Y -2.13 7.76 6.20", "Y 0.31 10.93 6.20", "Y 1.82 7.24 6.19"]}, "beyond_DFT": {"method": "The RPA is exact exchange and the random-phase approximation's correlation on PBEsol's orbitals, in our DFT code, as single points without spin on the r²SCAN+rVV10 structures, and rSE adds renormalised single excitations. The slabs have one shifted k-point, or 2×2 where that needed a large correction, and 10 Å or more of vacuum, and the response a cutoff of 200 eV, with our DFT code's own corrections for the mesh and that cutoff. A 2×2 mesh moved three such energies by at most 2%, and six with large corrections by 1 to 22% (about 0.02 eV at most). 400 eV moved three on Si(100) by about 1%. These values haven't been checked against measurements.", "k_mesh": "1×1", "reaction": "O(surface) + H₂S(g) → S(surface) + H₂O(g)", "mean_from_the_starting_surface_eV": {"RPA": -0.21, "RPA+rSE": 0.0}, "doubts": ["rSE may overbind on a metal with an empty d shell: against 13 measured adsorptions on TiO₂ it did so by a mean 29% (0.23 eV), where the plain RPA erred by 8%."]}, "run_times": ["r²SCAN+rVV10 relaxation of the starting surface in our DFT code, with other functionals' single points (120 atoms): 1,367 s on 16 vCPUs (Intel Xeon).", "r²SCAN+rVV10 relaxations of a gas in our DFT code, with other functionals' single points, 4 runs (2 to 3 atoms): 143 to 800 s each on 8 vCPUs (AMD EPYC).", "relaxations with the treatment undone, on the learned potential PET-MAD-S (1.6): 158 s on 16 vCPUs (Intel Xeon 6975P-C).", "HSE06 single points in our DFT code, from r²SCAN+rVV10's states (120 atoms): 60 s on one H200.", "basin hopping on the learned potentials PET-MAD-XS and PET-MAD-S (1.6), 2 runs (120 atoms): 1,093 to 1,143 s each on 16 vCPUs (Intel Xeon).", "r²SCAN+rVV10 relaxations of a coverage's candidates in our DFT code, with other functionals' single points (120 atoms): 2,321 s on 16 vCPUs (AMD EPYC).", "HSE06 single points in our DFT code, from r²SCAN+rVV10's states (120 atoms): 67 s on one H100.", "the RPA on PBEsol's orbitals, in our DFT code, 4 runs (3 to 120 atoms): 13 to 106 s each on one H100."]}